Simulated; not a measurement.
{"material": "amorphous SiO₂/largely crystalline HfO₂ with an oxide layer of 75% Ta and 25% Sr", "family": "dipole layers between amorphous silica and largely crystalline hafnia", "design": {"dopant": "Ta", "codopant": "Sr", "share": 25}, "added_cations_1e14_per_cm2": {"Sr": 1.81, "Ta": 5.44}, "method": "Learned potentials made this structure. NEP89 quenched the two films, and PET-MAD relaxed them, and then, with every mass set to 25 u, melted the middle of the stack at 5000 K, held it at 3200 K for 4.5 ps, cooled it to 1400 K in 9 ps and then to 100 K, and relaxed it. r²SCAN at 500 eV (PAW, Γ point, dipole correction) then relaxed it for up to 12 steps, towards 0.12 eV/Å. Atoms tagged 0 stayed where the potentials put them, and those tagged 2 moved as one body. The undoped stacks' and crystalline oxides' values were calculated beforehand in the DFT code, with the same PAW files. A threshold shift is the vacuum step of a blank, which is the same stack with a layer of HfO₂, less this stack's.", "check_against_measurements": "This method missed its check: for six elements, differences between mean shifts were 0.32 V off, where 0.25 was allowed and predicting no change gives 0.44. That supports a large change's direction, and not its size. The other quantities are unchecked. Measured with Sr alone, in other stacks: the most negative of five caps of unknown dose (Kirsch et al., Applied Physics Letters, 2008), whose shifts were 0.25 to 0.6 V in size (Sivasubramani et al., VLSI Symposium 2007).", "limits": "There is no silicon channel, gate metal or fixed charge, and the layer was put at the interface by hand. The potentials have no explicit long-range electrostatics. PET-MAD's energies favour large dipoles more than r²SCAN's do, so it probably exaggerates differences between layers. The slab's free faces can set its gap. The melt's height is fixed by an assumed volume for each oxide, which the added thickness mostly repeats.", "note": "This is one small glass. Its step scatters from glass to glass by 0.6 to 1.2 V, depending on the layer, so only the mean of many is a prediction. A state's shares are as the DFT code divides it among the atoms, and another division would give other shares.", "zero_of_the_shifts": "The blank only adds HfO₂ to HfO₂, which should shift nothing, yet its vacuum step lies 0.26 ± 0.05 V from that of the stack with no layer, for an unknown cause. So the zero of these shifts is unsure by about that much, and those from the blank were mostly more negative than the measured ones.", "threshold_shift_of_all_cells_V": {"mean": -0.465, "standard_error": 0.065, "cells": 127, "mean_from_the_stack_with_no_layer": -0.205}, "r2SCAN": {"vacuum_step_hafnia_less_silica_eV": -1.465, "slab_gap_eV": 4.11, "highest_filled_state_shares": {"Si": 0.02, "O": 0.96, "Hf": 0.01, "Ta": 0.01, "Sr": 0.0}, "lowest_empty_state_shares": {"Si": 0.0, "O": 0.39, "Hf": 0.12, "Ta": 0.49, "Sr": 0.0}, "threshold_shift_V": 0.047, "largest_force_left_eV_per_angstrom": 0.698, "dopants": {"Sr": {"effective_coordination_number": 5.56, "oxygen_bond_angstrom": 2.58, "share_of_its_oxygens_on_Si": 0.36, "share_of_its_oxygens_on_Hf": 0.36}, "Ta": {"effective_coordination_number": 5.28, "oxygen_bond_angstrom": 1.95, "share_of_its_oxygens_on_Si": 0.17, "share_of_its_oxygens_on_Hf": 0.59}}, "Si_O_Si_bridges": 45, "oxygens_on_one_Si": 6, "O_O_bonds": 0}, "structure_from_the_learned_potentials": {"cell_angstrom": [10.5, 10.5, 30.0], "elements": "Si O O Si Si Si Si O O Si Si O Si O O O O O O Si O O Si O O O O Si O Si O Si O O O O O O Si O O O Si O Si O Si Si O Si O Si Si O O Si O O O O O O O Si O Si O O O O O O O O O Hf Hf Hf O O O Hf O Hf O Hf O Hf Hf Hf O O O Hf O O Hf Hf O O Hf Hf O O O Hf O O Hf O O Hf O O O O O Hf Hf O O Hf O O Hf O O Hf Hf O O O O O O O O O O O Hf O O O O O O Ta O O O Ta Sr O O Ta O Ta O Sr O Ta O O O O O O Ta", "tags": "0001100000110101011101100110010111110111010011111000110111100100101010101212122222122221221121121121212111221112112121221122122221112112112111221111111111111111111111111", "positions_angstrom": [[0.76, 0.581, 6.122], [4.452, 4.374, 8.288], [8.65, 3.185, 7.011], [4.255, 3.507, 12.196], [9.838, 4.97, 10.701], [4.683, 7.5, 6.822], [5.706, 1.906, 6.215], [0.191, 9.733, 6.829], [2.17, 0.05, 5.47], [8.631, 1.666, 6.422], [6.349, 7.154, 10.941], [4.757, 7.014, 10.577], [9.533, 9.768, 7.972], [1.139, 5.018, 14.389], [4.379, 6.017, 6.209], [0.552, 4.39, 11.722], [1.183, 1.844, 7.048], [1.728, 0.429, 11.251], [8.375, 4.791, 11.378], [8.371, 0.978, 12.597], [5.341, 3.475, 5.95], [5.825, 10.327, 9.597], [7.499, 3.945, 12.487], [3.704, 10.429, 7.725], [3.813, 7.754, 8.178], [4.364, 10.123, 11.735], [10.353, 6.526, 10.513], [9.352, 4.511, 7.615], [2.787, 3.875, 6.311], [1.606, 5.045, 12.819], [4.206, 8.718, 5.831], [1.102, 3.831, 15.546], [10.352, 9.944, 9.394], [7.81, 4.629, 13.914], [1.716, 10.306, 18.783], [6.889, 0.535, 12.073], [7.197, 1.58, 5.672], [6.667, 8.677, 11.328], [3.272, 4.272, 9.366], [6.666, 6.489, 12.415], [8.646, 0.603, 7.665], [4.026, 3.774, 10.642], [1.56, 3.396, 7.259], [2.054, 3.38, 8.804], [3.439, 7.175, 9.646], [2.507, 3.16, 16.002], [0.982, 7.472, 11.212], [3.307, 0.827, 11.349], [2.233, 8.037, 10.321], [7.62, 7.162, 7.97], [9.89, 1.242, 5.429], [4.726, 0.668, 8.755], [5.922, 10.075, 11.211], [3.667, 1.994, 12.442], [8.622, 8.436, 7.967], [0.259, 10.24, 10.948], [7.16, 6.818, 9.539], [3.747, 1.314, 9.862], [5.873, 3.721, 12.321], [9.582, 4.357, 9.211], [0.354, 4.46, 6.98], [0.282, 8.816, 11.761], [4.675, 0.869, 5.495], [4.265, 4.461, 6.664], [9.555, 0.593, 11.562], [3.661, 10.243, 6.1], [2.669, 5.752, 9.578], [8.454, 5.859, 7.386], [1.566, 6.672, 12.527], [5.608, 1.663, 7.832], [8.283, 2.564, 12.53], [6.298, 7.531, 7.083], [4.679, 5.265, 20.872], [6.409, 1.566, 24.569], [6.919, 10.331, 18.914], [4.971, 1.565, 23.043], [5.696, 1.475, 19.069], [10.226, 5.06, 23.039], [6.083, 10.314, 22.756], [8.854, 5.059, 24.507], [3.557, 6.82, 22.563], [10.221, 1.564, 23.04], [2.136, 5.059, 20.584], [4.969, 8.566, 23.049], [3.555, 10.318, 22.56], [7.556, 10.313, 24.141], [8.816, 3.305, 22.555], [0.333, 8.659, 18.991], [7.559, 6.813, 24.141], [7.56, 3.31, 24.139], [4.545, 8.569, 20.898], [0.539, 1.475, 17.211], [3.598, 8.57, 24.521], [3.037, 6.92, 20.413], [6.63, 6.67, 19.355], [8.809, 6.815, 22.556], [3.179, 10.233, 20.441], [5.858, 8.61, 19.242], [1.157, 8.565, 24.568], [5.441, 5.14, 17.554], [2.306, 6.815, 24.145], [0.553, 4.96, 19.126], [6.092, 3.313, 22.748], [7.196, 8.563, 20.903], [5.109, 3.794, 14.996], [8.49, 3.171, 20.505], [0.843, 3.312, 22.748], [6.415, 5.061, 24.568], [8.347, 10.177, 20.436], [4.616, 1.461, 20.85], [1.98, 8.603, 20.603], [2.308, 3.313, 24.142], [7.373, 4.878, 20.789], [9.762, 0.03, 19.021], [0.836, 6.815, 22.755], [4.589, 3.394, 19.242], [0.834, 10.316, 22.754], [8.414, 6.822, 20.458], [2.304, 10.316, 24.145], [8.85, 8.565, 24.511], [3.322, 8.436, 16.169], [3.091, 3.261, 20.522], [3.599, 1.565, 24.517], [3.564, 3.311, 22.559], [8.62, 3.916, 17.197], [6.084, 6.816, 22.757], [1.163, 5.062, 24.568], [10.22, 8.566, 23.041], [4.975, 5.062, 23.044], [9.893, 8.48, 20.902], [3.261, 5.617, 16.5], [4.134, 7.286, 18.718], [8.806, 10.316, 22.554], [9.95, 5.094, 20.852], [4.43, 10.282, 18.84], [6.41, 8.564, 24.571], [9.996, 1.678, 20.894], [2.052, 1.473, 20.602], [1.157, 1.568, 24.569], [1.703, 3.224, 18.943], [8.364, 7.318, 17.121], [6.262, 8.002, 17.24], [3.603, 5.064, 24.513], [8.849, 1.56, 24.514], [7.775, 5.516, 16.246], [3.136, 4.508, 12.862], [8.613, 2.171, 16.353], [4.433, 7.081, 16.736], [0.369, 2.622, 14.689], [8.646, 8.246, 18.917], [5.42, 6.704, 15.056], [7.088, 6.331, 14.359], [1.115, 7.828, 15.099], [7.135, 3.399, 18.716], [4.848, 2.012, 17.203], [5.926, 4.896, 19.437], [8.256, 7.626, 14.962], [4.311, 3.791, 16.535], [8.826, 0.527, 14.082], [2.91, 0.416, 16.604], [7.337, 1.559, 20.591], [0.596, 1.494, 19.148], [9.712, 3.143, 18.874], [10.26, 8.07, 17.05], [9.105, 5.763, 18.494], [1.314, 6.812, 18.969], [0.8, 10.246, 15.254], [0.165, 4.425, 16.748], [10.072, 1.133, 15.475]]}, "structure_after_r2SCAN": {"cell_angstrom": [10.5, 10.5, 30.0], "elements": "Si O O Si Si Si Si O O Si Si O Si O O O O O O Si O O Si O O O O Si O Si O Si O O O O O O Si O O O Si O Si O Si Si O Si O Si Si O O Si O O O O O O O Si O Si O O O O O O O O O Hf Hf Hf O O O Hf O Hf O Hf O Hf Hf Hf O O O Hf O O Hf Hf O O Hf Hf O O O Hf O O Hf O O Hf O O O O O Hf Hf O O Hf O O Hf O O Hf Hf O O O O O O O O O O O Hf O O O O O O Ta O O O Ta Sr O O Ta O Ta O Sr O Ta O O O O O O Ta", "tags": "0001100000110101011101100110010111110111010011111000110111100100101010101212122222122221221121121121212111221112112121221122122221112112112111221111111111111111111111111", "positions_angstrom": [[0.76, 0.581, 6.122], [4.452, 4.374, 8.288], [8.65, 3.185, 7.011], [4.144, 3.534, 12.4], [9.732, 5.028, 10.66], [4.683, 7.5, 6.822], [5.706, 1.906, 6.215], [0.191, 9.733, 6.829], [2.17, 0.05, 5.47], [8.631, 1.666, 6.422], [6.22, 7.194, 10.857], [4.629, 7.127, 10.554], [9.533, 9.768, 7.972], [0.736, 5.115, 14.226], [4.379, 6.017, 6.209], [0.426, 4.434, 11.628], [1.183, 1.844, 7.048], [1.673, 0.475, 11.181], [8.273, 4.832, 11.313], [8.2, 1.016, 12.394], [5.341, 3.475, 5.95], [5.718, 10.14, 9.502], [7.4, 3.959, 12.395], [3.704, 10.429, 7.725], [3.813, 7.754, 8.178], [4.275, 10.12, 11.693], [10.188, 6.608, 10.464], [9.352, 4.511, 7.615], [2.787, 3.875, 6.311], [1.419, 5.113, 12.733], [4.206, 8.718, 5.831], [0.597, 3.904, 15.319], [10.341, 9.933, 9.38], [7.634, 4.667, 13.836], [1.077, 10.35, 18.458], [6.764, 0.68, 11.732], [7.197, 1.58, 5.672], [6.582, 8.671, 11.411], [3.273, 4.268, 9.402], [6.469, 6.367, 12.234], [8.646, 0.603, 7.665], [3.876, 3.833, 10.779], [1.56, 3.396, 7.259], [2.054, 3.38, 8.804], [3.331, 7.19, 9.6], [1.978, 3.159, 15.797], [0.854, 7.531, 11.122], [3.254, 0.866, 11.318], [2.09, 8.059, 10.203], [7.62, 7.162, 7.97], [9.89, 1.242, 5.429], [4.726, 0.668, 8.755], [5.812, 10.041, 11.127], [3.53, 1.986, 12.45], [8.622, 8.436, 7.967], [0.208, 10.296, 10.918], [7.09, 6.864, 9.51], [3.795, 1.366, 9.866], [5.811, 3.692, 12.222], [9.582, 4.357, 9.211], [0.354, 4.46, 6.98], [0.215, 8.88, 11.76], [4.675, 0.869, 5.495], [4.265, 4.461, 6.664], [9.484, 0.651, 11.481], [3.661, 10.243, 6.1], [2.616, 5.755, 9.512], [8.454, 5.859, 7.386], [1.422, 6.732, 12.43], [5.608, 1.663, 7.832], [8.238, 2.605, 12.473], [6.298, 7.531, 7.083], [3.969, 5.238, 20.474], [5.654, 1.582, 24.206], [6.25, 10.342, 18.53], [4.216, 1.581, 22.68], [5.066, 1.498, 18.718], [9.471, 5.076, 22.676], [5.328, 10.33, 22.393], [8.099, 5.075, 24.144], [2.802, 6.836, 22.2], [9.466, 1.58, 22.677], [1.447, 5.091, 20.265], [4.213, 8.582, 22.685], [2.8, 10.334, 22.197], [6.801, 10.329, 23.778], [8.06, 3.321, 22.192], [-0.29, 8.707, 18.682], [6.804, 6.828, 23.778], [6.804, 3.326, 23.776], [3.84, 8.58, 20.507], [-0.084, 1.512, 16.925], [2.842, 8.586, 24.158], [2.367, 6.939, 20.023], [5.984, 6.681, 18.947], [8.054, 6.831, 22.193], [2.507, 10.265, 20.081], [5.182, 8.621, 18.856], [0.402, 8.581, 24.205], [4.904, 5.072, 17.101], [1.551, 6.831, 23.782], [-0.094, 5.008, 18.817], [5.337, 3.329, 22.384], [6.486, 8.575, 20.519], [4.482, 3.706, 14.4], [7.801, 3.208, 20.142], [0.087, 3.328, 22.385], [5.66, 5.077, 24.205], [7.656, 10.174, 20.054], [3.924, 1.52, 20.473], [1.301, 8.631, 20.245], [1.553, 3.328, 23.779], [6.65, 4.892, 20.425], [9.133, 0.056, 18.709], [0.08, 6.83, 22.392], [3.904, 3.414, 18.781], [0.078, 10.332, 22.391], [7.731, 6.835, 20.097], [1.549, 10.332, 23.782], [8.094, 8.58, 24.148], [2.732, 8.401, 15.753], [2.454, 3.31, 20.139], [2.844, 1.581, 24.154], [2.809, 3.327, 22.196], [8.041, 3.941, 16.846], [5.329, 6.831, 22.394], [0.407, 5.078, 24.205], [9.465, 8.581, 22.678], [4.22, 5.078, 22.681], [9.194, 8.476, 20.556], [2.768, 5.557, 16.074], [3.502, 7.234, 18.311], [8.05, 10.331, 22.191], [9.235, 5.092, 20.515], [3.769, 10.334, 18.469], [5.654, 8.58, 24.208], [9.293, 1.718, 20.548], [1.374, 1.508, 20.288], [0.402, 1.584, 24.206], [1.046, 3.256, 18.627], [7.803, 7.422, 16.826], [5.625, 8.036, 16.873], [2.848, 5.079, 24.15], [8.094, 1.575, 24.15], [7.187, 5.61, 16.039], [2.904, 4.571, 12.832], [8.047, 2.255, 15.954], [3.871, 7.079, 16.308], [-0.108, 2.716, 14.422], [7.97, 8.346, 18.583], [4.917, 6.669, 14.682], [6.676, 6.302, 14.177], [0.452, 8.001, 14.661], [6.506, 3.442, 18.356], [4.379, 2.047, 16.763], [5.258, 4.92, 19.034], [7.76, 7.698, 14.697], [3.817, 3.771, 16.063], [8.409, 0.402, 13.874], [2.398, 0.378, 16.298], [6.65, 1.579, 20.2], [-0.054, 1.535, 18.871], [9.064, 3.186, 18.534], [9.699, 8.163, 16.747], [8.516, 5.878, 18.21], [0.702, 6.838, 18.62], [0.379, 10.381, 14.936], [-0.398, 4.47, 16.491], [9.605, 1.218, 15.196]]}, "run_times": ["melt and quench of 2 cells with the learned potential PET-MAD, 64 runs (169 atoms): 2,132 to 3,980 s each on 4 vCPUs (AMD EPYC, Intel Xeon).", "r²SCAN relaxation, 128 runs (169 atoms): 130 to 752 s each on 16 vCPUs (AMD EPYC, Intel Xeon).", "HSE06 single point, 4 runs (169 atoms): 419 to 652 s each on 16 vCPUs (AMD EPYC)."]}